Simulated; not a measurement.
{"reaction": "[Hf(OH)₆]²⁻ + C₂H₅NO₂ ⇌ [Hf(C₂H₄NO₂)(OH)₅]²⁻ + H₂O", "what": "Exchange of hydroxide, oxide or water for C₂H₅NO₂, to give Hf(IV) with 1 × glycinate, at a net charge of −2", "ligand": {"name": "glycinate", "as_a_neutral_molecule": "C₂H₅NO₂", "SMILES_without_its_movable_protons,_and_with_its_donors_numbered": "[NH2:1]CC([O-:2])=[O:3]"}, "about": "An equilibrium in water at 25 °C and infinite dilution, of the sort that decides what wet etches, cleans and polishes dissolve and keep in solution. A complex here has one central atom, and is given in its lowest form found, with whatever number of bound waters that has. Ions and ligands are crossed to fill series, so many of these species would really precipitate, polymerise or react further, or form too slowly to be seen, and none of that is considered.", "series": ["Exchange of hydroxide, oxide or water for C₂H₅NO₂, to give M(IV) with 1 × glycinate, at a net charge of −2", "Exchange of hydroxide, oxide or water for L, with a charge of 0, to give Hf(IV) with 1 × L, at a net charge of −2", "Exchange of hydroxide, oxide or water for C₂H₅NO₂, to give Hf(IV) with n × glycinate, at a net charge of −2", "Exchange of hydroxide, oxide or water for C₂H₅NO₂, to give Hf(IV) with 1 × glycinate, at a net charge of q"], "method": {"solvent": "There are two models of the water, both inside a continuum. The fuller one gives each solute 12 explicit outer waters, beyond any that are bound to its centre. The other has no outer waters. The continuum has no hydrogen bonds, and hydrates small or highly charged ions too weakly, so without outer waters a reaction that neutralises charge is often too favourable by many powers of ten.", "structures": "The learned potential OrbMol-v2, with a cheap continuum and corrections from DFT, searched the number of bound waters, the donors, the protons' places, the shape and the conformation. The lowest forms were then relaxed in B3LYP-D4 by PySCF, in C-PCM water with SMD's radii, with def2-SVP on H to F, def2-TZVP on heavier atoms (less the main groups' f functions), and diffuse functions on N, chalcogens and halogens. They were ranked by their free energy in ωB97M-V, the main method, less 8 kJ/mol for each bound water, which is our estimate of its gain from outer waters. The lowest was given outer waters, as were any close second and any likely form with one or two more bound waters, which may last only among outer ones. The lowest of those was then taken, by that method and the potential's vibrations, or by DFT's own where those were in doubt. It's used in every method. The model with no outer waters uses the form from which that cluster was begun, which needn't be its own lowest. Except under its clusters, a species is described below as it is with no outer waters.", "outer_waters": "The learned potential searched about 250 arrangements of the outer waters on that form, and B3LYP-D4 relaxed the whole of the likeliest cluster in which the solute keeps its protons and ligands. Its vibrations are from one-sided differences of DFT's forces, less the potential's estimate of their anharmonic error. A solute X has the chemical potential of X(H₂O)₁₂, less that of (H₂O)₁₂ at a twelfth of the liquid's concentration. One minimum so stands for the liquid's many arrangements. Bound waters may come off as it relaxes, which leaves more than 12 outer ones, and those further ones are subtracted at water's own chemical potential. The solute's conformation isn't searched again among the waters, so it may keep an inner hydrogen bond that they would really open. A free ligand, or an ion with only water's ligands, usually has the mean of two or three independent searches. Any CCSD(T) value with outer waters is ωB97M-V's, plus what CCSD(T) changes in the reaction without them, in which each proton is for this counted as H₃O⁺ less H₂O. There is none if a species has another form among the waters.", "free_energies": "All methods share the terms for nuclear motion: a rigid rotor with B3LYP-D4's unscaled harmonic vibrations, from differences of its forces, with Grimme's free-rotor entropy for modes under about 100 cm⁻¹. Small imaginary wavenumbers, which waters' nearly free turns often give, count as real. The terms include the spin's multiplicity and the symmetry number, which for a complex and its clusters is that of its donors on the nearest ideal polyhedron, halved if it's chiral and its ligand isn't. A linear complex has the whole molecule's, if that is larger. Other forms, conformers and orbital degeneracy aren't counted. Solutes are at 1 mol/L, and water is the pure liquid.", "stand_ins": "So it searched again, with a closed-shell element standing in for the centre, for the forms and outer waters of [Hf(OH)₆]²⁻, and for the forms and outer waters of [Hf(C₂H₄NO₂)(OH)₅]²⁻. DFT relaxed both results with the real element, and the second was taken if it was clearly lower or a new form.", "energies": "Final energies are single points by PySCF, in the def2-TZVPD basis with density fitting, in SMD's continuum of water at 25 °C, with SMD18's radii for Br and I and at least 2 Å for each metal. Elements past Kr have def2's scalar-relativistic core potentials, and there is no other relativity, no spin–orbit coupling and no counterpoise correction. The second continuum is C-PCM, with 1.2 times the van der Waals radii (1.32 Å for H, and at least 2.4 Å for metals) and no surface tensions. The values in a vacuum are on the same structures. There most ions with two or more negative charges don't bind their last electrons, which only the basis holds in. CCSD(T) is a composite estimate of its basis limit in a vacuum, with ωB97M-V's solvation energy added: Hartree–Fock in quadruple zeta, MP2's correlation extrapolated from triple and quadruple zeta (both by PySCF), and Psi4's DLPNO-CCSD(T) less its local MP2 in triple zeta, with its normal cut-offs, but for a tight one on pairs and looser ones on triples. The bases are jun-cc-pV(n+d)Z for H, B to F and Al to Cl, cc-pwCVnZ for the d block, and aug-cc-pwCVnZ less its highest diffuse shell for the heavier p block, with core potentials from Cu on. The d block's outer cores and the heavier p block's d shells are correlated, and other cores are frozen. On 14 small reactions of ours, the local approximation was 0.014 eV (0.6% of their mean size) from canonical CCSD(T) on average, and at most 0.04 eV (3%), and bound every complex a little too weakly.", "water": "With outer waters, a water molecule's chemical potential is the step from (H₂O)₁₂ to (H₂O)₁₃, by the means of about 16 searches of each. Without them, it's that of one molecule in the continuum, at 55.34 mol/L.", "properties": "Charges, spins and Wiberg's bond orders are of ωB97M-V's orbitals in SMD, in intrinsic atomic orbitals that are built on the free atoms' Hartree–Fock orbitals. The frontier levels are that calculation's too, where the lowest empty one is often a diffuse state, and the dipole is about the centre of mass.", "tests": "Of 464 species that were searched again with twice the starts, 13 came out over 14 kJ/mol lower with outer waters, which is 2.5 powers of ten in a constant, and 13 as much higher. The largest fall was 25 kJ/mol. Of 925 searches of outer waters on ions that had several, 1 ended over 25 kJ/mol above their middle one, or the lower of two. Such a stray is left out, but wouldn't be noticed in a complex with a ligand, which nearly always has only one. In 189 reactions with no outer waters, ωB97M-V/def2-QZVPPD was 2.9 kJ/mol from the main method on average (4.2% of their free energies' mean size). In 189 reactions with no outer waters, ωB97M-V by Psi4 was 0.9 kJ/mol from the main method on average (1.3% of their free energies' mean size).", "runs": "The runs below include those on rival forms, whose warnings needn't apply to the forms that are used."}, "doubts": ["Some of these results are doubtful; see the notes after them."], "results": [{"model": "with 12 outer waters", "equation": "[Hf(OH)₆]²⁻ + C₂H₅NO₂ ⇌ [Hf(C₂H₄NO₂)(OH)₅]²⁻ + H₂O", "known_error": "We found too few measured constants of this sort to check it. As a rough guide, this is the check of our binding constants. Against 553 binding constants that were measured, or follow from measured constants, ωB97M-V's values with 12 outer waters were 2.5 powers of ten off on average (50% of their mean size), with a mean error of +1.8.", "scatter": "Independent searches of one solute's outer waters scatter by about 6 kJ/mol, which here is a standard deviation of about 1.3 in the value.", "log₁₀ K of exchange": {"ωB97M-V": 4.2, "PBE0-D3(BJ)": 3.3, "r²SCAN-D4": 2.8, "CCSD(T)": 3.8}, "agreement": "The 4 methods agree in sign, and span 1.4, or 33% of ωB97M-V's value. They share the structures and the model of the water, whose errors aren't in that spread."}, {"model": "with no outer waters", "equation": "[Hf(OH)₆]²⁻ + C₂H₅NO₂ ⇌ [Hf(C₂H₄NO₂)(OH)₅]²⁻ + H₂O", "known_error": "We found too few measured constants of this sort to check it. As a rough guide, this is the check of our binding constants. Against 553 binding constants that were measured, or follow from measured constants, ωB97M-V's values with no outer waters were 9.3 powers of ten off on average (185% of their mean size), with a mean error of +9.3.", "log₁₀ K of exchange": {"ωB97M-V": 4.7, "PBE0-D3(BJ)": 4.0, "r²SCAN-D4": 4.1, "LC-ωPBE-D3(BJ)": 4.1, "CCSD(T)": 4.3}, "agreement": "The 5 methods agree in sign, and span 0.7, or 15% of ωB97M-V's value. They share the structures and the model of the water, whose errors aren't in that spread.", "in_another_continuum": {"ωB97M-V in C-PCM": 7.3}}], "free_energy's_parts_kJ_per_mol": {"ωB97M-V energy in a vacuum": -258.2, "ωB97M-V SMD solvation": 209.2, "B3LYP-D4 nuclear motion, with spin and symmetry": 21.9, "total with no outer waters": -27.0, "ωB97M-V change to the model with outer waters": 2.9, "total with 12 outer waters": -24.2}, "species": [{"species": "[Hf(OH)₆]²⁻", "spin": "singlet", "coordination_number": 6, "shape": "octahedral", "bonds_to_the_centre": [{"donor": "OH", "B3LYP-D4_lengths_Å": [2.108, 2.112, 2.114, 2.118, 2.126, 2.126], "ωB97M-V_bond_orders": [0.65, 0.64, 0.63, 0.62, 0.61, 0.61]}], "ωB97M-V_charges_e": {"Hf": 1.63, "OH, on average": -0.6}, "most_positive_proton": {"on": "O", "ωB97M-V_charge_e": 0.374, "B3LYP-D4_bond_length_Å": 0.967}, "ωB97M-V_levels_eV": {"highest filled": -9.742, "lowest empty": 0.902}, "ωB97M-V_dipole_D": 4.45, "ωB97M-V_SMD_solvation_energy_kJ_per_mol": -929.7, "CCSD_T1_diagnostic": 0.016, "B3LYP-D4_zero_point_energy_kJ_per_mol": 187.4, "B3LYP-D4_symmetric_stretch_of_the_bonds_to_the_centre_cm⁻¹": 537, "symmetry_number": 24, "searched": {"relaxations by the learned potential": 528, "constitutions ranked by DFT": 17, "forms that DFT began to relax": 11}, "its_clusters_with_outer_waters": [{"hydrogen_bonds_given_to_the_outer_waters": 6, "hydrogen_bonds_taken_from_them": 11, "ωB97M-V_charge_on_them_e": -0.8, "B3LYP-D4_bonds_to_the_centre_Å": {"OH": [2.093, 2.116, 2.118, 2.132, 2.136, 2.139]}, "ωB97M-V_chemical_potential_less_that_with_no_outer_waters_kJ_per_mol": -43.4}, {"hydrogen_bonds_given_to_the_outer_waters": 4, "hydrogen_bonds_taken_from_them": 11, "ωB97M-V_charge_on_them_e": -0.84, "B3LYP-D4_bonds_to_the_centre_Å": {"OH": [2.063, 2.105, 2.118, 2.138, 2.14, 2.162]}, "ωB97M-V_chemical_potential_less_that_with_no_outer_waters_kJ_per_mol": -56.5}, {"hydrogen_bonds_given_to_the_outer_waters": 4, "hydrogen_bonds_taken_from_them": 11, "ωB97M-V_charge_on_them_e": -0.83, "B3LYP-D4_bonds_to_the_centre_Å": {"OH": [2.102, 2.112, 2.114, 2.127, 2.134, 2.139]}, "ωB97M-V_chemical_potential_less_that_with_no_outer_waters_kJ_per_mol": -53.1}]}, {"species": "C₂H₅NO₂", "spin": "singlet", "the_ligands'_movable_protons_are_on": {"amine N": 1}, "most_positive_proton": {"on": "N", "ωB97M-V_charge_e": 0.39, "B3LYP-D4_bond_length_Å": 1.029}, "ωB97M-V_most_negative_donor's_charge_e": -0.76, "ωB97M-V_levels_eV": {"highest filled": -9.966, "lowest empty": 1.012}, "ωB97M-V_dipole_D": 15.44, "ωB97M-V_SMD_solvation_energy_kJ_per_mol": -195.6, "CCSD_T1_diagnostic": 0.016, "B3LYP-D4_zero_point_energy_kJ_per_mol": 213.5, "symmetry_number": 1, "searched": {"relaxations by the learned potential": 264, "constitutions ranked by DFT": 4, "forms that DFT began to relax": 11}, "its_clusters_with_outer_waters": [{"hydrogen_bonds_given_to_the_outer_waters": 3, "hydrogen_bonds_taken_from_them": 3, "ωB97M-V_charge_on_them_e": -0.06, "ωB97M-V_chemical_potential_less_that_with_no_outer_waters_kJ_per_mol": -8.4}, {"hydrogen_bonds_given_to_the_outer_waters": 2, "hydrogen_bonds_taken_from_them": 3, "ωB97M-V_charge_on_them_e": -0.11, "ωB97M-V_chemical_potential_less_that_with_no_outer_waters_kJ_per_mol": -5.4}, {"hydrogen_bonds_given_to_the_outer_waters": 3, "hydrogen_bonds_taken_from_them": 5, "ωB97M-V_charge_on_them_e": -0.12, "ωB97M-V_chemical_potential_less_that_with_no_outer_waters_kJ_per_mol": -6.4}]}, {"species": "[Hf(C₂H₄NO₂)(OH)₅]²⁻", "spin": "singlet", "coordination_number": 7, "shape": "pentagonal bipyramidal", "opposite_each_other": ["OH and OH", "OH and OH"], "bonds_to_the_centre": [{"donor": "carboxyl O of C₂H₄NO₂", "B3LYP-D4_lengths_Å": [2.342], "ωB97M-V_bond_orders": [0.33]}, {"donor": "amine N of C₂H₄NO₂", "B3LYP-D4_lengths_Å": [2.458], "ωB97M-V_bond_orders": [0.3]}, {"donor": "OH", "B3LYP-D4_lengths_Å": [2.105, 2.106, 2.13, 2.135, 2.139], "ωB97M-V_bond_orders": [0.64, 0.64, 0.64, 0.62, 0.61]}], "ωB97M-V_charges_e": {"Hf": 1.6, "C₂H₄NO₂": -0.59, "OH, on average": -0.6}, "most_positive_proton": {"on": "O", "ωB97M-V_charge_e": 0.372, "B3LYP-D4_bond_length_Å": 0.966}, "ωB97M-V_levels_eV": {"highest filled": -9.746, "lowest empty": 0.906}, "ωB97M-V_dipole_D": 8.83, "ωB97M-V_SMD_solvation_energy_kJ_per_mol": -885.3, "CCSD_T1_diagnostic": 0.0163, "B3LYP-D4_zero_point_energy_kJ_per_mol": 346.2, "symmetry_number": 1, "searched": {"relaxations by the learned potential": 704, "constitutions ranked by DFT": 72, "forms that DFT began to relax": 22}, "other_forms": [{"form": "[Hf(C₂H₄NO₂)(OH)₅]²⁻", "spin": "singlet", "shape": "octahedral", "donors": {"amine N of C₂H₄NO₂": 1, "OH": 5}, "free_energy_above_it_with_no_outer_waters_kJ_per_mol": {"ωB97M-V": 9.0, "PBE0-D3(BJ)": 2.2, "r²SCAN-D4": 7.4, "LC-ωPBE-D3(BJ)": 5.6}}], "B3LYP-D4_harmonic_wavenumbers_cm⁻¹": "24 55 86 122 127 136 164 168 178 181 197 203 222 226 236 290 356 376 382 400 405 411 417 428 478 502 516 534 572 587 649 656 662 719 918 933 1035 1094 1155 1309 1355 1408 1444 1594 1612 3056 3110 3496 3571 3813 3817 3826 3836 3838", "B3LYP-D4_atoms_Å": "Hf 0.000 0.000 0.000; N 0.724 0.477 2.300; C 2.069 0.008 2.633; C 2.945 -0.013 1.384; O 2.327 0.041 0.269; O 4.184 -0.108 1.504; H 0.031 0.105 2.951; H 0.670 1.494 2.381; H 2.560 0.605 3.418; H 2.012 -1.029 2.999; O 0.323 2.055 -0.329; O 0.863 -0.641 -1.849; O 0.120 -1.979 0.707; O -1.657 -0.220 -1.321; O -1.707 0.483 1.189; H 1.216 2.341 -0.564; H -0.103 -2.175 1.627; H 1.826 -0.684 -1.762; H -1.342 -0.498 -2.192; H -2.509 0.446 0.651", "forms_compared_with_outer_waters": {"about": "Each is from its own search, and as DFT left it. Their free energies are by ωB97M-V and the learned potential's vibrations, and are unsure by about 10 kJ/mol. ", "forms": [{"form": "[Hf(C₂H₄NO₂)(OH)₅]²⁻", "spin": "singlet", "shape": "pentagonal bipyramidal", "donors": {"amine N of C₂H₄NO₂": 1, "carboxyl O of C₂H₄NO₂": 1, "OH": 5}, "free_energy_kJ_per_mol": 0}, {"form": "[Hf(C₂H₄NO₂)(OH)₅]²⁻", "spin": "singlet", "shape": "octahedral", "donors": {"amine N of C₂H₄NO₂": 1, "OH": 5}, "free_energy_kJ_per_mol": 12}]}, "its_clusters_with_outer_waters": [{"hydrogen_bonds_given_to_the_outer_waters": 2, "hydrogen_bonds_taken_from_them": 11, "ωB97M-V_charge_on_them_e": -0.91, "B3LYP-D4_bonds_to_the_centre_Å": {"carboxyl O of C₂H₄NO₂": [2.295], "amine N of C₂H₄NO₂": [2.428], "OH": [2.083, 2.125, 2.146, 2.148, 2.151]}, "ωB97M-V_chemical_potential_less_that_with_no_outer_waters_kJ_per_mol": -63.9}], "the_first_cluster's_B3LYP-D4_atoms_Å": "Hf 0.000 0.000 0.000; N 1.005 -0.852 2.040; C 2.302 -1.509 1.864; C 2.986 -0.988 0.611; O 2.259 -0.346 -0.210; O 4.204 -1.227 0.425; H 0.345 -1.474 2.511; H 1.108 -0.032 2.648; H 2.971 -1.388 2.729; H 2.154 -2.591 1.717; O 0.644 1.895 0.714; O 0.540 0.619 -1.982; O -0.148 -2.029 -0.449; O -1.859 0.439 -0.982; O -1.488 0.026 1.553; H 1.311 2.335 0.168; H 0.536 -2.681 -0.249; H 1.496 0.549 -2.118; H -1.724 0.608 -1.925; H -2.360 0.212 1.179; O -0.353 5.101 -0.963; H -0.726 4.690 -0.143; H -1.010 5.760 -1.233; O -1.887 -2.821 -2.337; H -1.217 -2.595 -1.634; H -2.706 -2.403 -1.994; O -0.342 3.020 -2.923; H -0.327 3.685 -2.203; H -0.007 2.174 -2.527; O -3.359 2.486 -0.152; H -3.586 3.004 -0.938; H -2.808 1.723 -0.494; O 1.274 1.991 3.352; H 0.345 1.973 3.661; H 1.151 2.022 2.368; O -3.881 -1.303 -1.011; H -4.587 -0.889 -1.528; H -3.153 -0.617 -0.968; O -1.283 3.697 1.217; H -2.071 3.313 0.762; H -0.564 3.025 1.048; O 5.252 -0.302 -1.941; H 6.196 -0.516 -1.896; H 4.879 -0.634 -1.088; O -1.576 1.895 3.511; H -1.530 1.158 2.843; H -1.596 2.687 2.939; O -1.742 -2.083 3.158; H -1.699 -1.279 2.564; H -1.862 -1.724 4.049; O 5.661 -2.680 2.239; H 6.479 -2.905 1.772; H 5.135 -2.158 1.584; O -0.686 -0.820 -3.967; H -1.143 -1.534 -3.471; H -0.215 -0.303 -3.264"}], "notes_on_the_results": {"doubts": ["[Hf(OH)₆]²⁻: In a cluster with outer waters: It has an imaginary wavenumber of 114i cm⁻¹, which was counted as real, so it may not be a minimum."]}, "run_times": ["a search by a learned potential (OrbMol-v2, with a cheap continuum), with single points by B3LYP-D4 in C-PCM water in PySCF, 4 runs (3 to 13 atoms): 18 to 132 s each on 8 vCPUs (AMD EPYC, Intel Xeon).", "relaxation of the likeliest forms by B3LYP-D4 in C-PCM water, in PySCF, 7 runs (13 to 23 atoms): 139 to 835 s each on 8 vCPUs (AMD EPYC, Intel Xeon).", "a search by a learned potential (OrbMol-v2, with a cheap continuum), with single points and forces by B3LYP-D4 in C-PCM water in PySCF, 3 runs (19 to 26 atoms): 246 to 666 s each on 8 vCPUs (AMD EPYC, Intel Xeon).", "a search by a learned potential (OrbMol-v2, with a cheap continuum and a closed-shell stand-in for the centre), with single points by B3LYP-D4 in C-PCM water in PySCF (13 atoms): 66 s on 8 vCPUs (Intel Xeon).", "a search by a learned potential (OrbMol-v2, with a cheap continuum and a closed-shell stand-in for the centre), with single points and forces by B3LYP-D4 in C-PCM water in PySCF, 3 runs (19 to 26 atoms): 197 to 776 s each on 8 vCPUs (AMD EPYC, Intel Xeon).", "relaxation of the likeliest forms by B3LYP-D4 in C-PCM water, in PySCF, 3 runs (3 to 10 atoms): 17 to 198 s each on 4 vCPUs (AMD EPYC).", "vibrations by B3LYP-D4 in C-PCM water, in PySCF, 2 runs (3 to 10 atoms): 5 to 87 s each on 4 vCPUs (AMD EPYC).", "def2-TZVPD single points in PySCF, in four functionals in SMD water, and in ωB97M-V also in C-PCM and a vacuum, 12 runs (3 to 23 atoms): 11 to 901 s each on 4 vCPUs (AMD EPYC, Intel Xeon).", "vibrations by B3LYP-D4 in C-PCM water, in PySCF, 3 runs (13 to 20 atoms): 157 to 460 s each on 16 vCPUs (AMD EPYC, Intel Xeon).", "a search for forms with more bound waters by a learned potential (OrbMol-v2, with a cheap continuum), with single points by B3LYP-D4 in C-PCM water in PySCF, 2 runs (19 to 23 atoms): 61 to 69 s each on 8 vCPUs (AMD EPYC).", "a search of outer waters by a learned potential (OrbMol-v2, with a cheap continuum), 8 runs (46 to 56 atoms): 453 to 1,271 s each on 32 vCPUs (AMD EPYC, Intel Xeon).", "relaxation with outer waters by B3LYP-D4 in C-PCM water, in PySCF, 13 runs (46 to 56 atoms): 357 to 2,014 s each on 16 vCPUs (AMD EPYC, Intel Xeon).", "a search of outer waters by a learned potential (OrbMol-v2, with a cheap continuum), with a closed-shell stand-in for the centre, 5 runs (49 to 56 atoms): 694 to 1,649 s each on 32 vCPUs (AMD EPYC, Intel Xeon).", "vibrations with outer waters by B3LYP-D4 in C-PCM water, in PySCF, 12 runs (46 to 56 atoms): 1,106 to 2,258 s each on 32 vCPUs (AMD EPYC, Intel Xeon).", "def2-TZVPD single points in PySCF, in three functionals in SMD water, 6 runs (46 to 49 atoms): 569 to 951 s each on 16 vCPUs (AMD EPYC, Intel Xeon).", "def2-TZVPD single points in PySCF, in three functionals in SMD water, 2 runs (56 atoms): 694 to 790 s each on 32 vCPUs (AMD EPYC)."]}